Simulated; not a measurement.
{"fragment": "HfNBr3", "formula": "HfNBr3", "face": "HfN(100)", "about": "Part of a network of reactions for the thermal atomic layer deposition of HfN on itself. The slab was cut from the crystal at rev-vdW-DF2's lattice (a = 4.529 Å), and is 6.9 Å thick, with its lowest 50% of atoms held and Hf and N outermost. In rev-vdW-DF2 it had the lowest surface energy of 6 endings with the film's own formula, of 6 low-index faces that aren't polar, each in its smallest cell. In rev-vdW-DF2's tests of this slab with Cl, CO and an adatom, a finer k-mesh than the energies' moved an energy of adsorption by up to 0.02 eV (1.1%), a wider cell (where the site was the same) by 0.01 eV (0.6%), and more held layers by 0.07 eV (3.0%), where the percentages are of those energies' mean size. Its low work function can bring the program's warning of density in the vacuum, but 7.5 Å more vacuum moved the energies of NH₃, NH₂ and Br by at most 0.001 eV (0.1% of their binding). Vibrations are taken on a rigid slab, so by the reduced mass the stretch of a bond to one of its N, other than H's, can be a quarter or more too low.", "method": "Plane-wave PAW DFT. rev-vdW-DF2 made the structures and vibrations, from starts that learned potentials proposed, and r²SCAN+rVV10, optB88-vdW and RPBE are single points on those structures. optB88-vdW is close kin to rev-vdW-DF2, so their agreement shows little, and RPBE has no dispersion, so it binds large fragments too weakly. A star marks what is adsorbed. Each fragment is alone in its cell on a clean face, where a film that grows is crowded and rough. Energies are electronic, with no zero-point energy unless they say so. The slab is Hf40N40, with its lowest 40 atoms held, in a cell of 1.03 nm² by 25 Å, with a dipole correction. Its k-mesh is 2×2 shifted for structures and 3×3 for energies, which are extrapolated from a Gaussian smearing of 0.2 eV. Each energy had a search for lower electronic states. rev-vdW-DF2's also tested for a magnet, and the other methods have spin only where it found one. Free molecules and solids were relaxed in rev-vdW-DF2 too, in cells and meshes of their own, and each method has one cutoff for them and the slab. Atoms count as bonded within 1.22 times the sum of their covalent radii plus 0.1 Å, and hollows of different stacking aren't told apart. Wavenumbers are with the slab held still, so by the reduced mass the stretch of a bond to one of its atoms is too low, by up to about half where that atom is much the lighter.", "search": "The learned potential PET-MAD relaxed 112 starts, which were made by docking it at random sites. It then tried 96 changes to the lowest. Another learned potential relaxed 144 more starts. DFT relaxed 2 of the proposed structures.", "known_errors": ["Against 9 binding energies of H, O and small molecules on Ru, Rh and Ir, derived from measurements, the mean absolute error was 0.33 eV (29% of the mean size) in rev-vdW-DF2, 0.49 (43%) in r²SCAN+rVV10, 0.33 (29%) in optB88-vdW and 0.29 (25%) in RPBE. In rev-vdW-DF2, all of them were too strong. RPBE's error is mostly that of NH₃ and two alkanes, which it binds too weakly or not at all. In rev-vdW-DF2, 7 differences between them of over 0.2 eV (0.61 on average) were 25% off, and 100% had the right sign. So rev-vdW-DF2 missed our pass mark (0.2 eV and 25%, with differences under 50% off and 85% right in sign). Trends between faces are barely tested. No measured case had a halogen, a precursor or a large ligand, or was on Mo or a compound.", "In all 26 whole reactions that were checked against tabulated enthalpies (of metal halides, carbonyls and RuO₄), all four methods put the way from the gaseous precursor to the film too far uphill, by a mean 1.6 to 1.9 eV a molecule (47% to 57% of the mean size). Their spread doesn't show this error, and how it's shared among the steps is unknown.", "A random 75 early fragments were searched again, about three times as hard and from another seed. In rev-vdW-DF2 that found a state over 0.1 eV lower (3% of a mean formation energy) in 6 of them, by at most 0.8 eV. The larger ones among them had had about 50 to 65 starts on PET-MAD, where later ones have 112."], "first_starts_that_became_something_else_on_PET-MAD": {"HfNBr2* + Br*": 5}, "formation_energy_eV": {"reaction": "Hf(solid) + 3 HBr(g) + NH3(g) → HfNBr3* + 3 H2(g)", "rev-vdW-DF2": -8.4, "r²SCAN+rVV10": -9.4, "optB88-vdW": -8.97, "RPBE": -6.8, "range": "2.60 eV, 31% of their mean size (1.00 eV without RPBE)", "signs": "agree"}, "in_rev-vdW-DF2": {"bonded": "Hf to 4 Hf and 1 N; Br to 1 Hf (×3); N to 1 Hf", "bonds_to_the_slab_Å": {"Hf1–N(s)": [2.15], "Hf1–Hf(s)": [3.0, 3.29, 3.29, 3.4], "Br2–Hf(s)": [2.75], "Br3–Hf(s)": [2.77], "Br4–Hf(s)": [2.77], "N5–Hf(s)": [1.97]}, "own_bonds_Å": {"Hf1–Br2": 2.88, "Hf1–Br3": 2.68, "Hf1–Br4": 2.68, "Hf1–N5": 1.89}, "bader_charge_e": -1.42, "bader_charges_e": {"Hf1": 1.97, "Br2": -0.69, "Br3": -0.65, "Br4": -0.65, "N5": -1.4}, "work_function_eV": {"clean": 2.87, "with_it": 4.06}, "d_band_centre_of_the_bonded_atoms_when_clean_eV": 1.44, "largest_move_of_a_slab_atom_Å": 0.37, "wavenumbers_cm-1": "44 59 60 78 97 106 118 124 139 151 183 189 242 627 750", "poses_and_their_eV_above_it_on_the_structures_mesh": [["Hf to 4 Hf and 1 N; Br to 1 Hf (×3); N to 1 Hf", 0.0], ["Hf to 4 Hf and 1 N; Br to 1 Hf (×2); N to 1 Hf", 0.95]], "structure_Å": "Hf1 0.00 0.00 2.26; Br2 1.27 2.55 2.70; Br3 -2.27 1.35 2.72; Br4 2.44 -1.00 2.72; N5 -0.85 -1.69 2.16; Hf(s) 2.17 -0.88 -0.04; Hf(s) -0.98 -1.97 0.21; Hf(s) 1.13 2.25 -0.03; Hf(s) -2.01 1.21 -0.04; N(s) 0.08 0.16 0.12"}, "run_times": ["a search for a fragment's poses with the learned potential PET-MAD (85 atoms): 507 s on 16 vCPUs (Intel Xeon).", "relaxations with a learned potential, and not DFT (85 atoms): 24 s on one shared H100.", "rev-vdW-DF2 relaxation of a slab, 3 runs (80 to 85 atoms): 41 to 224 s each on 16 vCPUs (AMD EPYC, Intel Xeon).", "rev-vdW-DF2 single point on a slab, with a search for lower electronic states, 3 runs (80 to 85 atoms): 50 to 641 s each on 16 vCPUs (AMD EPYC, Intel Xeon).", "r²SCAN+rVV10 single point on a slab, with a search for lower electronic states, 2 runs (80 to 85 atoms): 185 to 232 s each on 16 vCPUs (AMD EPYC, Intel Xeon).", "optB88-vdW single point on a slab, with a search for lower electronic states, 2 runs (80 to 85 atoms): 68 to 91 s each on 16 vCPUs (AMD EPYC).", "RPBE single point on a slab, with a search for lower electronic states, 2 runs (80 to 85 atoms): 60 to 110 s each on 16 vCPUs (AMD EPYC, Intel Xeon).", "rev-vdW-DF2 force constants of an adsorbate by finite differences in the DFT code (85 atoms): 724 s on 16 vCPUs (Intel Xeon)."]}